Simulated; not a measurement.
{"formula": "SrCuIn2", "space_group": "Cmcm", "property": "optical response and colour of a metal", "method": {"name": "r²SCAN", "program": "dft", "known_error": "In our tests on 21 metals, its reflectance near 633 nm missed the measured one by 4 percentage points in the median, but by 19 to 28 in copper, TiN and AuAl₂, and in an earlier test by 38 in VN."}, "notes": ["The spectrum is that of independent particles, without local fields or spin–orbit coupling. The free electrons' damping isn't calculated, but taken as 0.1 eV. The transitions between bands are smeared by 0.1 eV, and their lifetimes, which would smooth peaks and dips, are left out.", "A reflectance is a flat surface's at normal incidence, and the colour is that of its mirror reflection in daylight. They and ε are means over polarisations. The film is free-standing and has that mean ε, and the sunlight is AM1.5G. The sphere is far smaller than the wavelength, and a value for a range is a mean over photon energy. The dip is the lowest clear local minimum from 390 to 750 nm, and its place is only rough.", "r²SCAN puts the filled d bands of Cu too high, so any transitions from them begin too low, in a true metal by some tenths of an eV.", "The lowest plasmon is taken as the first energy at which ε₁ rises through zero with an ε₂ under 2, or under 5 if that zero is sharp. The strongest peak of energy loss can lie far higher. Over 8 eV ε₁ often grazes zero, so the plasmon can be many eV wide, and another zero could have counted. Its energy hasn't been tested against measurement."], "values": {"unscreened_plasma_energy_of_free_electrons_eV": 4.53, "least_unscreened_plasma_energy_over_polarisations_eV": 4.13, "polarisation_of_plasmon_and_onset": "along c", "lowest_plasmon_eV": 11.02, "interband_onset_eV": null, "reflectance_percent": {"450 nm": 56, "550 nm": 55, "633 nm": 54, "650 nm": 53}, "permittivity_at_633_nm": {"ε1": 0.22, "ε2": 21}, "dip_in_reflectance": {"wavelength_nm": 700, "reflectance_percent": 52}, "interband_ε2": {"0.5 eV": 45, "0.75 eV": 33, "1 eV": 26, "1.25 eV": 23, "1.5 eV": 20, "2 eV": 20, "3 eV": 14, "5 eV": 4.3}, "colour_CIELAB": {"L*": 79, "a*": -1, "b*": -1, "C*": 1}, "sunlight_absorbed_by_an_opaque_piece_percent": 40, "daylight_through_a_10_nm_film_percent": 22, "width_of_hyperbolic_range_eV": 0.0, "absorption_of_a_small_sphere_in_water_um2_per_um3": {"400 to 700 nm": 16, "700 to 1350 nm": 6.5}, "mean_interband_ε2_from_800_to_2500_nm": 28}, "structure": {"cell": {"a": 4.407, "b": 11.649, "c": 7.679}, "sites": [["Sr", "4c", 0, 0.053, 0.25], ["Cu", "4c", 0, 0.7753, 0.25], ["In", "8f", 0, 0.3404, 0.0553]], "relaxed_in": "r²SCAN", "starting_structure": "a calculated one from the Alexandria database"}, "ground_state": {"method": "r²SCAN", "program": "dft", "energy_above_hull_meV_per_atom": 75, "magnetic_order": "none"}, "notes_on_the_results": {"notes": ["The free electrons' plasma energy is 4.53 eV (4.6 along a, 4.1 along b and 4.9 along c). The plasmon is given for light polarised along c, where the crystal conducts best. That polarisation's ε₁ first rises through zero at 1.64 eV, but with an ε₂ of 18 that is too damped to count as a plasmon. The lowest zero that is sharp, or has little loss, is the plasmon at 11.02 eV.", "For light polarised along c, the ε₂ of the transitions between bands is already over 1 at 0.3 eV, the lowest energy that is looked at, so no onset is given. A clear window, in which it stays under 1 just above the plasmon, is looked for only where the plasmon lies under 5 eV.", "At 633 nm, by axis, ε is 2.1 + 20i along a, −2.9 + 19i along b and 1.4 + 23i along c. Depending on the polarisation, it reflects 52% along a, 56% along b and 55% along c, a contrast of 4 points.", "The absorption of a small sphere of it in water has no strong, clear peak between 0.5 and 5 eV, but rises to 121 μm² per μm³ by 5 eV. The sphere's plasmon needs ε₁ near −3.5 and a small ε₂.", "From 1.30 eV to 2.34 eV, ε₁ is negative for one polarisation and positive for another. But to count as hyperbolic it has to be larger in size than ε₂ in both, and no such range is 0.05 eV wide. Within that stretch it comes nearest at 1.77 eV, where ε is 3.4 + 18i along a, −3.5 + 18i along b and 2.1 + 20i along c."]}, "run_times": {"this_property": ["r²SCAN single point with independent-particle optics (8 atoms, 288 k-points, 144-point k-mesh for the optics, 122 bands, k·p interpolation between the k-points): 1.9 min on 4 vCPUs (AMD EPYC)."]}}